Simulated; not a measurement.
{"formula": "PbZrO3", "space_group": "R-3c", "property": "point defect", "of": {"defect": "O vacancy"}, "method": {"name": "r²SCAN supercell at one k-point, searched from several starting structures in PBEsol, corrected for its size, and set against HSE06's band edges", "program": "VASP 6.6.1, with our DFT code for the band edges and the permittivity, and pydefect 0.10.1 for the correction", "known_error": "Seven anion vacancies' levels were 0.6 eV from measured ones on average; formation energies were 0.5 eV off for Schottky and Frenkel pairs, nearly all in halides, and a like calculation of neutral oxygen vacancies was 0.8 eV off."}, "notes": ["The band edges are HSE06's, by our DFT code, 3.8 eV apart. Aligned by the mean electrostatic potential, HSE06's valence-band top lies 0.45 eV below r²SCAN's, and its conduction-band bottom 0.13 eV above r²SCAN's, whose gap is 3.20 eV with the supercell's settings. These values leave out spin–orbit coupling, which narrows the ground state's gap by 0.37 eV. Unless it is said below, a deep level stays put while those edges move, so its depth changes by that edge's shift.", "The remaining notes are on the crystal's structure and ground state.", "The gap in r²SCAN is typically 20 to 30% too narrow, by our tests.", "With spin–orbit coupling a gap in r²SCAN is usually too narrow, so it needn't be nearer the real one than the gap without."], "caution": "Some of these results are doubtful; see the notes after them.", "values": {"stable_charges": null, "transition_levels": null, "formation_energy_with_fermi_level_at_valence_band_top_eV": null, "formation_energy_with_fermi_level_in_mid_gap_eV": null}, "structure": {"cell": {"a": 5.864, "c": 14.259}, "sites": [["Pb", "6a", 0, 0, 0.25], ["Zr", "6b", 0, 0, 0], ["O", "18e", 0.4346, 0, 0.25]], "relaxed_in": "r²SCAN", "starting_structure": "a calculated one from the Open Quantum Materials Database"}, "ground_state": {"method": "r²SCAN", "program": "our DFT code", "energy_above_hull_meV_per_atom": 50, "magnetic_order": "none"}, "notes_on_the_results": {"notes": ["By its imaginary polar vibration the perfect crystal would distort at 0 K, and these numbers are for the undistorted form.", "Charges from +2 to 0 were calculated, in a supercell of 60 atoms whose images lie 10.1 Å apart. There, at one mean-value k-point, away from Γ, VASP relaxed five defect structures with PBEsol, and then, with r²SCAN, the best at each charge that the defect held. A relaxation stops, often at its first step in the second functional, once it is predicted to gain under 4 meV more in the first or 8 meV in the second, and that gain is counted. One that runs out of steps may have up to 50 meV left. The size correction (after Kumagai and Oba) uses a static permittivity taken as over 200. In our DFT code's perturbation theory with r²SCAN a polar vibration is imaginary, at 80i cm⁻¹, so the crystal has no static permittivity of its own, and that vibration is taken as real and very soft.", "The defect's levels aren't settled, since at a charge of 0 the whole cell rearranged. Started from the same rearrangement, the perfect supercell falls by 0.90 eV in PBEsol, so at the search's rough settings the crystal itself isn't stable.", "The study goes on without counting those runs of the defect, so none of the numbers below is settled. That leaves no calculated state at a charge of 0, though one there may be stable. It may lie far lower, so any formation energy below may be far too high, and any charge beyond those that were calculated is a guess. Started from the distortion around one of the defect's states, the perfect supercell falls by 0.89 eV in PBEsol, and each state's energy may hold a gain of that kind. As the Fermi level rises through the gap, the defect's charge goes from +2 to +1, then 0. (+2/+1) lies 2.34 eV above the valence-band top and 1.45 eV below the conduction-band bottom. (+1/0) isn't settled: at a charge of 0, a state that holds its electron may be missing. It isn't known whether the defect can turn negative.", "At a charge of +2, its 2 nearest Zr (at first 2.10 Å away) move about 0.25 Å outwards, and its nearest Pb (at first 2.55 Å away) moves about 0.2 Å outwards. At a charge of +1, with one unpaired electron and 51% of the atoms' spin on two Pb and two Zr, its 2 nearest Zr (at first 2.10 Å away) move about 0.15 Å outwards, and its nearest Pb (at first 2.55 Å away) moves about 0.05 Å inwards.", "Formation energy, not settled: 1.02 eV with the Fermi level in mid-gap (−2.76 eV at the valence-band top and 3.36 eV or less at the conduction-band bottom), under the conditions of growth that favour the defect most, with a chemical potential, counted from the element at 0 K, of −2.50 eV for O, in equilibrium with elemental Pb and solid PbO from the Materials Project. Under the conditions that favour it least, it costs 1.40 eV more. Where the energy is below zero, the defect would form until it had moved the Fermi level. These energies put the crystal 50 meV per atom above its competing phases of other formulas, so it is taken as level with them, which narrows the chemical potentials' range or fixes them.", "At a charge of +1 the defect can capture a hole from the valence-band top, which frees 2.34 eV. Its luminescence isn't settled, since its levels aren't, so these numbers are only for information. The atoms then move, by 14.2 amu^½ Å in mass-weighted distance, and give 0.53 eV to phonons, so the emission peaks at 1.81 eV. Of that relaxation, 0.26 eV is the correction for the cell's size, mostly for the ions' polarisation beyond it. The motion and its forces are only those within the cell. By the forces that set off that motion, the phonons' mean energy is 56 meV, and so the Huang–Rhys factor is 9.4. That makes the band 0.41 eV wide at half its height in the cold, and 0.46 eV at 300 K. The two states' parabolas cross 1.5 eV up, which is the classical barrier to capture without light. Any error in HSE06's gap passes into these energies.", "At a charge of +1 and 0 at least one starting structure didn't settle, or rearranged the whole cell, and is left out.", "These further numbers aren't settled. A state at a charge of 0 isn't counted, since the whole cell rearranged. If it is counted, then by r²SCAN's own states, at +2, +1 and 0, (+1/0) lies 1.30 eV below the conduction-band bottom. A rearranged cell's energy may include the 0.90 eV that the perfect supercell gains too.", "The remaining notes are on the crystal's structure and ground state.", "Another structure of this formula, a measured one (COD 2003071) in space group Pbam, lies 16 meV per atom below the crystal."]}, "run_times": {"this_property": ["Our DFT code, r²SCAN single point (10 atoms, 4×4×4 k-mesh): 6 s on 4 vCPUs (AMD EPYC).", "Our DFT code, HSE06 single point with band energies (10 atoms, 50 k-points, bands at 1 k-point): 18 s on 16 vCPUs (AMD EPYC).", "Our DFT code, r²SCAN single point with band energies (10 atoms, 5×5×5 k-mesh, bands at 4 k-points): 6 s on 4 vCPUs (AMD EPYC).", "Our DFT code, r²SCAN DFPT Γ-point phonons, permittivity and Born charges with their ground state (10 atoms, 4×4×4 k-mesh, further k-points of its own for the field's response): 18 s on 16 vCPUs (AMD EPYC).", "pydefect, finite-size charge corrections, 7 runs: 2 to 3 s each on 4 vCPUs, summing to 16 s.", "Its runs, timed or not, include those on the perfect crystal, and any on an element, but not those behind its hull of competing phases."]}}